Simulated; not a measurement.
{"formula": "Ag4HgGe2S7", "space_group": "Cc", "property": "Raman spectrum", "method": {"name": "harmonic modes at Γ, from force constants, Born charges and Raman tensors by perturbation theory in r²SCAN, with Placzek's formula for a powder's areas at 532 nm and 300 K, off resonance", "program": "The DFT code, with our own scripts for the modes, their symmetries and their areas", "known_error": "In our tests on 40 insulators, half of 110 measured Raman lines were met within 1.4%, and nine in ten within 7%; the line of largest area was the one that is measured strongest in 8 of 10 crystals (whose spectra we took from memory), and no efficiency was set against a measured one."}, "notes": ["Strongest means of largest area. Widths aren't calculated, and a narrow line may stand taller.", "Only a few kinds of bond are examined in naming a mode's motion, so it may also stretch others.", "Stability away from Γ wasn't calculated.", "The values leave out spin–orbit coupling.", "The remaining notes are on the crystal's structure and ground state.", "r²SCAN puts Cu's and Ag's filled d levels too high, so such a compound's gap is typically 0.6 to 1.1 eV too narrow, and can close."], "caution": "Some of these results are doubtful; see the notes after them.", "structure": {"cell": {"a": 17.621, "b": 6.818, "c": 10.585, "beta": 92.79}, "sites": [["Ag", "4a", 0, 0.1067, 0], ["Ag", "4a", 0.0644, 0.2815, 0.3645], ["Ag", "4a", 0.2144, 0.3136, 0.0716], ["Ag", "4a", 0.2775, 0.1711, 0.4555], ["Hg", "4a", 0.4293, 0.1648, 0.186], ["Ge", "4a", 0.1385, 0.179, 0.7119], ["Ge", "4a", 0.3487, 0.3291, 0.7844], ["S", "4a", 0.0495, 0.3299, 0.8215], ["S", "4a", 0.1074, 0.1254, 0.1683], ["S", "4a", 0.1638, 0.3384, 0.5404], ["S", "4a", 0.2439, 0.1703, 0.8556], ["S", "4a", 0.3147, 0.3594, 0.2522], ["S", "4a", 0.3902, 0.1855, 0.6122], ["S", "4a", 0.4342, 0.2882, 0.9418]], "relaxed_in": "r²SCAN", "starting_structure": "a calculated one from the Materials Project"}, "values": {"lines_allowed_by_symmetry": 81, "strongest_line_cm-1": 357, "strongest_line_percent_of_area": 9, "strongest_line_efficiency_1e-9_per_cm_per_sr": 1600, "total_efficiency_1e-9_per_cm_per_sr": 17000, "lines": [{"frequency_cm-1": 22, "symmetry": "A″", "area_percent_of_strongest": null, "kinetic_energy_and_motion": "Ag 56%, Hg 31%"}, {"frequency_cm-1": 23, "symmetry": "A′", "area_percent_of_strongest": null, "kinetic_energy_and_motion": "Ag 55%, Hg 32%"}, {"frequency_cm-1": 24, "symmetry": "A′", "area_percent_of_strongest": null, "kinetic_energy_and_motion": "Hg 56%, Ag 34%"}, {"frequency_cm-1": 27, "symmetry": "A″", "area_percent_of_strongest": null, "kinetic_energy_and_motion": "Hg 63%, Ag 28%"}, {"frequency_cm-1": 32, "symmetry": "A″", "area_percent_of_strongest": null, "kinetic_energy_and_motion": "Hg 45%, Ag 43%"}, {"frequency_cm-1": 32, "symmetry": "A′", "area_percent_of_strongest": null, "kinetic_energy_and_motion": "Ag 74%, Hg 17%"}, {"frequency_cm-1": 33, "symmetry": "A′", "area_percent_of_strongest": null, "kinetic_energy_and_motion": "Ag 67%, Hg 22%"}, {"frequency_cm-1": 33, "symmetry": "A″", "area_percent_of_strongest": null, "kinetic_energy_and_motion": "Ag 80%"}, {"frequency_cm-1": 34, "symmetry": "A″", "area_percent_of_strongest": null, "kinetic_energy_and_motion": "Ag 87%"}, {"frequency_cm-1": 37, "symmetry": "A″", "area_percent_of_strongest": null, "kinetic_energy_and_motion": "Ag 74%"}, {"frequency_cm-1": 38, "symmetry": "A′", "area_percent_of_strongest": null, "kinetic_energy_and_motion": "Ag 79%"}, {"frequency_cm-1": 39, "symmetry": "A′", "area_percent_of_strongest": null, "kinetic_energy_and_motion": "Ag 66%, Hg 22%"}, {"frequency_cm-1": 40, "symmetry": "A″", "area_percent_of_strongest": null, "kinetic_energy_and_motion": "Ag 71%, Hg 18%"}, {"frequency_cm-1": 43, "symmetry": "A′", "area_percent_of_strongest": null, "kinetic_energy_and_motion": "Ag 85%"}, {"frequency_cm-1": 45, "symmetry": "A″", "area_percent_of_strongest": null, "kinetic_energy_and_motion": "Ag 82%"}, {"frequency_cm-1": 48, "symmetry": "A′", "area_percent_of_strongest": null, "kinetic_energy_and_motion": "Ag 78%"}, {"frequency_cm-1": 52, "symmetry": "A″", "area_percent_of_strongest": 12, "kinetic_energy_and_motion": "Ag 76%"}, {"frequency_cm-1": 53, "symmetry": "A′", "area_percent_of_strongest": 27, "kinetic_energy_and_motion": "Ag 69%, Hg 20%"}, {"frequency_cm-1": 56, "symmetry": "A″", "area_percent_of_strongest": 3, "kinetic_energy_and_motion": "Ag 58%, Hg 21%"}, {"frequency_cm-1": 59, "symmetry": "A″", "area_percent_of_strongest": 3, "kinetic_energy_and_motion": "Ag 75%"}, {"frequency_cm-1": 59, "symmetry": "A′", "area_percent_of_strongest": 11, "kinetic_energy_and_motion": "Ag 72%, Hg 17%"}, {"frequency_cm-1": 63, "symmetry": "A′", "area_percent_of_strongest": 6, "kinetic_energy_and_motion": "Ag 69%, Hg 16%"}, {"frequency_cm-1": 65, "symmetry": "A″", "area_percent_of_strongest": "<1", "kinetic_energy_and_motion": "Ag 76%"}, {"frequency_cm-1": 67, "symmetry": "A′", "area_percent_of_strongest": 1, "kinetic_energy_and_motion": "Ag 67%, Ge 19%"}, {"frequency_cm-1": 72, "symmetry": "A″", "area_percent_of_strongest": 3, "kinetic_energy_and_motion": "Ag 74%"}, {"frequency_cm-1": 75, "symmetry": "A′", "area_percent_of_strongest": 14, "kinetic_energy_and_motion": "Ag 76%"}, {"frequency_cm-1": 83, "symmetry": "A″", "area_percent_of_strongest": "<1", "kinetic_energy_and_motion": "Ag 79%"}, {"frequency_cm-1": 100, "symmetry": "A′", "area_percent_of_strongest": 23, "kinetic_energy_and_motion": "Ge 36%, Ag 32%, S 25%"}, {"frequency_cm-1": 102, "symmetry": "A″", "area_percent_of_strongest": 16, "kinetic_energy_and_motion": "Ag 35%, S 29%, Ge 27%"}, {"frequency_cm-1": 111, "symmetry": "A″", "area_percent_of_strongest": 5, "kinetic_energy_and_motion": "Ge 55%, S 27%"}, {"frequency_cm-1": 118, "symmetry": "A′", "area_percent_of_strongest": 21, "kinetic_energy_and_motion": "Ag 38%, Ge 34%, S 23%"}, {"frequency_cm-1": 120, "symmetry": "A′", "area_percent_of_strongest": 10, "kinetic_energy_and_motion": "Ge 41%, S 31%, Ag 25%"}, {"frequency_cm-1": 121, "symmetry": "A″", "area_percent_of_strongest": "<1", "kinetic_energy_and_motion": "Ge 53%, S 31%; shifts Ge₂S₇ groups"}, {"frequency_cm-1": 126, "symmetry": "A′", "area_percent_of_strongest": 5, "kinetic_energy_and_motion": "Ge 52%, S 32%"}, {"frequency_cm-1": 130, "symmetry": "A″", "area_percent_of_strongest": 4, "kinetic_energy_and_motion": "Ge 49%, S 28%, Ag 21%"}, {"frequency_cm-1": 130, "symmetry": "A″", "area_percent_of_strongest": "<1", "kinetic_energy_and_motion": "Ge 44%, S 30%, Ag 24%"}, {"frequency_cm-1": 134, "symmetry": "A′", "area_percent_of_strongest": 24, "kinetic_energy_and_motion": "Ge 41%, Ag 34%, S 25%"}, {"frequency_cm-1": 156, "symmetry": "A′", "area_percent_of_strongest": 7, "kinetic_energy_and_motion": "Ge 61%, S 35%; bends Ge₂S₇ groups"}, {"frequency_cm-1": 165, "symmetry": "A″", "area_percent_of_strongest": 3, "kinetic_energy_and_motion": "Ge 56%, S 31%; bends Ge₂S₇ groups"}, {"frequency_cm-1": 180, "symmetry": "A″", "area_percent_of_strongest": 9, "kinetic_energy_and_motion": "S 83%; bends Ge₂S₇ groups"}, {"frequency_cm-1": 182, "symmetry": "A′", "area_percent_of_strongest": 30, "kinetic_energy_and_motion": "S 79%; bends Ge₂S₇ groups"}, {"frequency_cm-1": 190, "symmetry": "A′", "area_percent_of_strongest": 49, "kinetic_energy_and_motion": "S 89%; bends Ge₂S₇ groups"}, {"frequency_cm-1": 195, "symmetry": "A″", "area_percent_of_strongest": "<1", "kinetic_energy_and_motion": "S 90%; stretches Ag–S"}, {"frequency_cm-1": 198, "symmetry": "A′", "area_percent_of_strongest": 8, "kinetic_energy_and_motion": "S 90%; bends Ge₂S₇ groups"}, {"frequency_cm-1": 198, "symmetry": "A″", "area_percent_of_strongest": 11, "kinetic_energy_and_motion": "S 88%; bends Ge₂S₇ groups"}, {"frequency_cm-1": 208, "symmetry": "A″", "area_percent_of_strongest": 16, "kinetic_energy_and_motion": "S 84%; bends Ge₂S₇ groups"}, {"frequency_cm-1": 208, "symmetry": "A′", "area_percent_of_strongest": 38, "kinetic_energy_and_motion": "S 82%; bends Ge₂S₇ groups"}, {"frequency_cm-1": 215, "symmetry": "A″", "area_percent_of_strongest": 14, "kinetic_energy_and_motion": "S 86%; bends Ge₂S₇ groups"}, {"frequency_cm-1": 218, "symmetry": "A′", "area_percent_of_strongest": 15, "kinetic_energy_and_motion": "S 88%; bends Ge₂S₇ groups"}, {"frequency_cm-1": 225, "symmetry": "A″", "area_percent_of_strongest": 11, "kinetic_energy_and_motion": "S 89%; bends Ge₂S₇ groups"}, {"frequency_cm-1": 229, "symmetry": "A′", "area_percent_of_strongest": 18, "kinetic_energy_and_motion": "S 82%; bends Ge₂S₇ groups"}, {"frequency_cm-1": 233, "symmetry": "A″", "area_percent_of_strongest": 8, "kinetic_energy_and_motion": "S 85%; bends Ge₂S₇ groups"}, {"frequency_cm-1": 237, "symmetry": "A′", "area_percent_of_strongest": 20, "kinetic_energy_and_motion": "S 88%; bends Ge₂S₇ groups"}, {"frequency_cm-1": 237, "symmetry": "A″", "area_percent_of_strongest": 4, "kinetic_energy_and_motion": "S 87%; bends Ge₂S₇ groups"}, {"frequency_cm-1": 240, "symmetry": "A′", "area_percent_of_strongest": 10, "kinetic_energy_and_motion": "S 92%; bends Ge₂S₇ groups"}, {"frequency_cm-1": 242, "symmetry": "A″", "area_percent_of_strongest": 25, "kinetic_energy_and_motion": "S 89%; bends Ge₂S₇ groups"}, {"frequency_cm-1": 242, "symmetry": "A′", "area_percent_of_strongest": 96, "kinetic_energy_and_motion": "S 95%; bends Ge₂S₇ groups"}, {"frequency_cm-1": 253, "symmetry": "A′", "area_percent_of_strongest": 11, "kinetic_energy_and_motion": "S 87%; bends Ge₂S₇ groups"}, {"frequency_cm-1": 254, "symmetry": "A″", "area_percent_of_strongest": 6, "kinetic_energy_and_motion": "S 90%; bends Ge₂S₇ groups"}, {"frequency_cm-1": 259, "symmetry": "A′", "area_percent_of_strongest": 6, "kinetic_energy_and_motion": "S 94%; bends Ge₂S₇ groups"}, {"frequency_cm-1": 261, "symmetry": "A″", "area_percent_of_strongest": 15, "kinetic_energy_and_motion": "S 93%; bends Ge₂S₇ groups"}, {"frequency_cm-1": 265, "symmetry": "A″", "area_percent_of_strongest": 7, "kinetic_energy_and_motion": "S 92%; bends Ge₂S₇ groups"}, {"frequency_cm-1": 265, "symmetry": "A′", "area_percent_of_strongest": 17, "kinetic_energy_and_motion": "S 88%; bends Ge₂S₇ groups"}, {"frequency_cm-1": 266, "symmetry": "A′", "area_percent_of_strongest": 36, "kinetic_energy_and_motion": "S 92%; bends Ge₂S₇ groups"}, {"frequency_cm-1": 276, "symmetry": "A″", "area_percent_of_strongest": "<1", "kinetic_energy_and_motion": "S 93%; bends Ge₂S₇ groups"}, {"frequency_cm-1": 303, "symmetry": "A″", "area_percent_of_strongest": 5, "kinetic_energy_and_motion": "S 85%; stretches Ge–S"}, {"frequency_cm-1": 304, "symmetry": "A′", "area_percent_of_strongest": 92, "kinetic_energy_and_motion": "S 84%, Ge 15%; stretches Ge–S"}, {"frequency_cm-1": 330, "symmetry": "A″", "area_percent_of_strongest": 2, "kinetic_energy_and_motion": "S 82%, Ge 17%; stretches Ge–S"}, {"frequency_cm-1": 334, "symmetry": "A′", "area_percent_of_strongest": 32, "kinetic_energy_and_motion": "S 85%; stretches Ge–S antisymmetrically"}, {"frequency_cm-1": 345, "symmetry": "A′", "area_percent_of_strongest": 13, "kinetic_energy_and_motion": "S 87%; stretches Ge–S"}, {"frequency_cm-1": 346, "symmetry": "A″", "area_percent_of_strongest": 1, "kinetic_energy_and_motion": "S 95%; stretches Ge–S"}, {"frequency_cm-1": 354, "symmetry": "A″", "area_percent_of_strongest": 6, "kinetic_energy_and_motion": "S 81%, Ge 18%; stretches Ge–S"}, {"frequency_cm-1": 357, "symmetry": "A′", "area_percent_of_strongest": 100, "kinetic_energy_and_motion": "S 82%, Ge 18%; stretches Ge–S"}, {"frequency_cm-1": 367, "symmetry": "A′", "area_percent_of_strongest": 6, "kinetic_energy_and_motion": "S 68%, Ge 32%; stretches Ge–S antisymmetrically"}, {"frequency_cm-1": 371, "symmetry": "A″", "area_percent_of_strongest": 10, "kinetic_energy_and_motion": "S 67%, Ge 32%; stretches Ge–S antisymmetrically"}, {"frequency_cm-1": 378, "symmetry": "A′", "area_percent_of_strongest": 46, "kinetic_energy_and_motion": "S 72%, Ge 28%; stretches Ge–S antisymmetrically"}, {"frequency_cm-1": 389, "symmetry": "A″", "area_percent_of_strongest": 6, "kinetic_energy_and_motion": "S 68%, Ge 32%; stretches Ge–S antisymmetrically"}, {"frequency_cm-1": 394, "symmetry": "A′", "area_percent_of_strongest": 70, "kinetic_energy_and_motion": "S 77%, Ge 23%; stretches Ge–S"}, {"frequency_cm-1": 400, "symmetry": "A″", "area_percent_of_strongest": 7, "kinetic_energy_and_motion": "S 73%, Ge 27%; stretches Ge–S"}, {"frequency_cm-1": 410, "symmetry": "A′", "area_percent_of_strongest": 9, "kinetic_energy_and_motion": "S 67%, Ge 33%; stretches Ge–S antisymmetrically"}, {"frequency_cm-1": 415, "symmetry": "A″", "area_percent_of_strongest": 4, "kinetic_energy_and_motion": "S 66%, Ge 33%; stretches Ge–S antisymmetrically"}], "optical_modes_by_where_symmetry_allows_them": {"Raman and infrared": "40A′ + 41A″"}, "mean_electronic_permittivity": 7.19}, "ground_state": {"method": "r²SCAN", "program": "dft", "energy_above_hull_meV_per_atom": 3, "magnetic_order": "none"}, "notes_on_the_results": {"notes": ["Its lines under 50 cm⁻¹ aren't counted among the strongest, in the shares or in the efficiencies. They lie close to the laser's own line, and their areas go nearly as the inverse square of an unsure frequency. As calculated, and in percent of the strongest line above 50 cm⁻¹, those areas are 42 at 22, 131 at 23, 49 at 24, 21 at 27, 6 at 32, 29 at 32, 24 at 33, 6 at 33, 3 at 34, 4 at 37, 15 at 38, 27 at 39, 4 at 40, 3 at 43, 2 at 45 and 24 at 48 cm⁻¹.", "The line at 242 cm⁻¹ is 96% as strong as the strongest, so a small error could make them change places.", "In the vibration at 357 cm⁻¹, with the largest move of an atom taken as 0.1 Å, the first-order changes of length include −0.05 to +0.13 Å for Ge–S (2.18 to 2.34 Å long, and changing most at 2.23), −0.04 to +0.01 Å for Ag–S (2.48 to 2.72 Å long, and changing most at 2.62) and −0.04 to −0.02 Å for Hg–S (2.50 to 2.72 Å long, and changing most at 2.54).", "For the three strongest lines above 50 cm⁻¹, the sites with at least 15% of the kinetic energy are: S5 (40%) and S1 (24%) in the A′ line at 357 cm⁻¹; S7 (38%) and S5 (16%) in the A′ line at 242 cm⁻¹; S4 (73%) in the A′ line at 304 cm⁻¹. An element's sites are numbered in the structure's order.", "With a least direct gap of only 1.00 eV in r²SCAN, the Raman strengths are rough, and in our test a gap of 1.2 eV gave ZnO the wrong strongest line. They grow fast as a gap narrows, so any error in the gap shows in them, and a laser of 2.33 eV that is near the real gap, or above it, gives other strengths, by resonance.", "Polar modes are given at their transverse frequencies, with only the Raman area that is scattered within about 15 cm⁻¹ of those. Their longitudinal and oblique waves scatter at other frequencies, up to 422 cm⁻¹, and are left out of the lines, the total and the shares."]}, "run_times": {"this_property": ["r²SCAN DFPT Γ-point phonons, permittivity and Born charges with their ground state (28 atoms, 45 k-points, 144-point k-mesh for the density and further k-points of its own for the field's response): 14 min on 16 vCPUs (AMD EPYC).", "r²SCAN DFPT Γ-point phonons with their ground state (28 atoms, 162 k-points): 23 min on 16 vCPUs (AMD EPYC).", "r²SCAN DFPT Raman tensors and χ⁽²⁾ with their ground state (28 atoms, 48 k-points, 320-point k-mesh for the density and further k-points of its own for the field's response): 26 min on 32 vCPUs (AMD EPYC).", "Together these used 24 vCPU-hours."]}}